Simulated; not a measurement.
{"formula": "Ti3Pd5", "space_group": "P4/mmm", "property": "electron–phonon coupling and superconductivity", "method": {"name": "An attempt at harmonic phonons and their coupling to the electrons by linear response in r²SCAN, without spin–orbit coupling", "program": "dft", "known_error": "In our tests, several metals that have been made had an imaginary phonon in PBEsol, and of the 48 that didn't, three had one in r²SCAN."}, "values": {"electron_phonon_coupling_lambda": null, "superconducting_temperature_K": null}, "structure": {"cell": {"a": 3.275, "c": 11.453}, "sites": [["Ti", "1a", 0, 0, 0], ["Ti", "2h", 0.5, 0.5, 0.3629], ["Pd", "1b", 0, 0, 0.5], ["Pd", "2g", 0, 0, 0.2579], ["Pd", "2h", 0.5, 0.5, 0.1195]], "relaxed_in": "r²SCAN", "starting_structure": "a calculated one from the Materials Project"}, "ground_state": {"method": "r²SCAN", "program": "dft", "energy_above_hull_meV_per_atom": 0, "magnetic_order": "none"}, "notes_on_the_results": {"notes": ["No value is given. In r²SCAN it has an imaginary harmonic phonon, of 6.5i meV at q = (0.5, 0.5, 0) in the reciprocal axes of the cell that is given. The crystal may distort, or be held by its atoms' own motion, or the functional may be wrong. Over the two modes of that frequency, Pd has 89% of the atoms' mean square displacement and Ti 11%. That displacement is 100% in the plane of a and b. Of the mean square motion between Pd and its nearest neighbours (Ti and Pd), 10% is along the bonds and the rest across them."]}, "run_times": {"this_property": ["r²SCAN single point, 2 runs (8 atoms): 5 s (72 k-points) and 13 s (726 k-points) on 4 vCPUs (Intel Xeon).", "r²SCAN relaxation (8 atoms, 288 k-points, 4 steps): 15 s on 4 vCPUs (Intel Xeon).", "r²SCAN DFPT electron–phonon coupling with its ground state, Boltzmann resistivity and Eliashberg equations, stopped early after an imaginary phonon (8 atoms, 432 k-points, 16-point q-mesh): 3.3 min on 60 vCPUs (Intel Xeon).", "Together these used 3.4 vCPU-hours."]}}